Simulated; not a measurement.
{"formula": "K6IrF12", "space_group": "R-3", "property": "magnetic ground state among collinear orders", "method": {"name": "r²SCAN", "program": "dft", "known_error": "On oxides and halides that come out as metals without a U in our tests, it told rightly whether a magnet has a net moment or is an antiferromagnet in 25 of 44, and gave moments to 32 of 38 that have no magnetic order. Its competing phases and elements may have used any of our builds. Put on one zero, their energies agreed within 0.13 meV per atom in nine of ten, but about one magnetic run in fifty ended in another state."}, "notes": ["The moments are spins alone, and a site's is that within a sphere whose radius is about 0.4 of its atom's shortest bond. That holds only a third to three quarters of a 4d or 5d ion's spin.", "A label such as F1 counts that element's sites, in the structure's order.", "Without a U, r²SCAN can turn an insulating oxide or halide with moments into a metal.", "r²SCAN can give a metal moments that are too large, or that the real one lacks, and can choose the wrong order."], "caution": "Some of these results are doubtful; see the notes after them.", "values": {"magnetic_order": "ferromagnetic", "kind_of_order_is_decided_in_this_method": true, "net_moment_μB_per_formula_unit": 3.0, "magnetisation_T": 0.088, "site_moments_μB": {"Ir": 0.95, "F1": 0.11, "F2": 0.15}, "spin_polarisation_at_fermi_level_percent": -100, "whole_band_gap_of_the_insulating_spin_eV": 3.93, "list_of_orders": [{"order": "parallel spins", "energy_meV_per_magnetic_atom": 0}, {"order": "spins opposed in all of the Ir–Ir pairs at 7.47 Å", "energy_meV_per_magnetic_atom": 6.7}, {"order": "spins opposed in 1/6 of the Ir–Ir pairs at 7.47 Å", "energy_meV_per_magnetic_atom": 17.0}, {"order": "spins opposed in 1/3 of the Ir–Ir pairs at 7.47 Å", "energy_meV_per_magnetic_atom": 34}]}, "structure": {"cell": {"a": 11.406, "c": 10.567}, "sites": [["K", "18f", 0.03, 0.2378, 0.6378], ["Ir", "3a", 0, 0, 0], ["F", "18f", 0.0255, 0.1488, 0.9009], ["F", "18f", 0.0255, 0.229, 0.3937]], "relaxed_in": "r²SCAN", "starting_structure": "a calculated one from the Alexandria database"}, "ground_state": {"method": "r²SCAN", "program": "dft", "energy_above_hull_meV_per_atom": 68}, "notes_on_the_results": {"notes": ["By their coarse meshes of k-points, the list's energies can be several meV off.", "The polarisation is averaged over about 0.1 eV, and is negative since it favours the minority spin.", "This is the lowest state found from eight collinear starts. The list's distances and energies, per Ir, are from rougher runs with fewer k-points, on the structure relaxed from parallel spins. With the full k-points, and relaxed only where that promised a gain, the best other state lies 6.7 meV per Ir higher. The list leaves out further states, from +36 up.", "The Ir ions lie on a symmetry axis and, by a rough count from the net moment, may have their d level partly filled. Uniform strains that split it led to no clearly lower state, but no run started from a Jahn–Teller distortion that alternates from ion to ion. So r²SCAN could have missed a gap that needs such a distortion, or an order of the orbitals or charges.", "The ground state's Fermi level lies less than 0.1 eV below a gap of about 0.4 eV, with 1 hole between them for every 19 atoms. It is a half-metal, with its gap in the majority spin.", "Its bands and formation energy have no values with spin–orbit coupling, since the further runs for that didn't find the crystal's magnetic state again.", "The sizes of their spin moments in μB with the coupling, and in brackets without it, are: Ir 0.81 (0.95), F 0.13 (0.13), net 2.75 (1.19) per formula unit.", "The ground state leaves out spin–orbit coupling, which is strong on Ir, and can change or remove the moments, and with them the order and any gap."]}}